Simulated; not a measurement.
{"formula": "CdTe", "space_group": "R-3m", "property": "spin–orbit splittings at the band edges", "method": {"name": "r²SCAN with spin–orbit coupling", "program": "dft", "known_error": "In our tests on 11 semiconductors with no atom heavier than tellurium, r²SCAN's split-off energies were typically 5% under the measured ones (in Carrier and Wei, arXiv:cond-mat/0403409), while its gaps are usually too narrow, and its spin splittings have had only one test against measurement (Sakano et al., arXiv:1205.3005)."}, "notes": ["The bands, and so the gap, were made self-consistent with spin–orbit coupling, with no atom moved.", "The crystal has an inversion, which with time reversal keeps every level twofold, so no band's spins are split.", "Coordinates of k are in the reciprocal axes of the conventional cell.", "The remaining notes are on the crystal's structure and ground state.", "The gap in r²SCAN+rVV10 is typically 20 to 30% too narrow, by our tests.", "With spin–orbit coupling a gap in r²SCAN+rVV10 is usually too narrow, so it needn't be nearer the real one than the gap without."], "structure": {"cell": {"a": 4.608, "c": 24.044}, "sites": [["Cd", "6c", 0, 0, 0.2091], ["Te", "6c", 0, 0, 0.084]], "relaxed_in": "r²SCAN+rVV10", "starting_structure": "a calculated one from the Alexandria database"}, "values": {"r²SCAN_gap_without_the_coupling_eV": 1.3, "r²SCAN_gap_with_the_coupling_eV": 1.11, "valence_top_at": "Γ", "conduction_bottom_at": "zone-boundary point k = (0, 0, 1.5)", "valence_spin_splitting_meV": 0, "valence_spin_splitting_coefficient_α_eV_Å": 0, "conduction_spin_splitting_meV": 0, "conduction_spin_splitting_coefficient_α_eV_Å": 0}, "measured": ["Measured on CdTe (zincblende, F-43m): band gap 1.56 eV (300 K).", "Measured on CdTe (zinc blende, F-43m): band gap 1.5 eV.", "Measured on CdTe (phase not stated): band gap 1.44 eV (298 K, one of two phases listed, phase not identified)."], "ground_state": {"method": "r²SCAN+rVV10", "program": "dft", "energy_above_hull_meV_per_atom": 118, "magnetic_order": "none"}, "notes_on_the_results": {"notes": ["Without the coupling, the valence edge at Γ has three levels within 225 meV. With it, the second pair of levels there lies 159 meV lower than the first, and the third 617 meV lower. The closest fit to one threefold level has a split-off energy of 510 meV. That doesn't count as a value, since without the coupling another level lies 512 meV lower, and the coupling here may be strong enough to mingle the two.", "Without the coupling, the conduction edge isn't a threefold level that lies clear of the other bands, so it gets no split-off energy.", "The remaining notes are on the crystal's structure and ground state.", "The crystal lies 118 meV per atom above another structure of this formula, a measured one (COD 9008840) in space group F-43m."]}, "run_times": {"this_property": ["r²SCAN single point, 2 runs (4 atoms): 6 s (64 k-points) and 8 s (256 k-points) on 4 vCPUs (Intel Xeon).", "r²SCAN single point with band energies, 2 runs (4 atoms, 64 k-points): 5 s (bands at 6 k-points) and 9 s (bands at 48 k-points) on 4 vCPUs (Intel Xeon).", "r²SCAN+SOC single point with band energies (4 atoms, 64 k-points, with a search for the band edges over many further k-points): 8 s on 16 vCPUs (Intel Xeon).", "Together these used 4.0 vCPU-minutes."]}}